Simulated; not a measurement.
{"formula": "NaGd2OsO6", "space_group": "P2_1/c", "property": "Bader charges", "method": {"name": "r²SCAN, with Bader's analysis of the density", "program": "our DFT code", "known_error": "In our tests on over 100 crystals, our DFT code's and VASP's mean charges of an element differed by 0.01 e in the median, and by about 0.3 e at most, in perchlorates, where our DFT code's match a calculation with all the electrons."}, "notes": ["A Bader charge is not an oxidation state: in a salt it's usually smaller, and in an alloy it also counts how the atoms share the space.", "Our own script averages the atoms' charges, and gives any maximum of the density on a bond between two like atoms of a non-metal or metalloid to those atoms.", "The values leave out spin–orbit coupling.", "The remaining notes are on the crystal's structure and ground state.", "With spin–orbit coupling a gap in r²SCAN is usually too narrow, so it needn't be nearer the real one than the gap without.", "The magnetic orders were compared without spin–orbit coupling, which is strong on Os, and can change which is lowest.", "r²SCAN can choose the wrong magnetic order, or give one to a crystal that really has none."], "caution": "The crystal's structure or ground state is in some doubt; see the notes after the results.", "structure": {"cell": {"a": 5.435, "b": 5.848, "c": 9.478, "beta": 123.8}, "sites": [["Na", "2a", 0, 0, 0], ["Gd", "4e", 0.2206, 0.0732, 0.745], ["Os", "2d", 0.5, 0, 0.5], ["O", "4e", 0.1485, 0.1727, 0.4452], ["O", "4e", 0.2612, 0.7166, 0.4226], ["O", "4e", 0.4042, 0.0604, 0.2706]], "relaxed_in": "r²SCAN", "starting_structure": "a calculated one from the Open Quantum Materials Database"}, "values": {"mean_charges_e": {"Na": 0.86, "Gd": 2.17, "Os": 2.29, "O": -1.25}, "mean_basin_volumes_Å3": {"Na": 7.0, "Gd": 14.5, "Os": 10.5, "O": 13.1}}, "ground_state": {"method": "r²SCAN", "program": "our DFT code", "energy_above_hull_meV_per_atom": 0, "magnetic_order": "antiferromagnetic"}, "notes_on_the_results": {"notes": ["The remaining notes are on the crystal's structure and ground state.", "The ground state's band edges weren't searched for again with spin–orbit coupling, so its gap with that may be too wide.", "Without a U, the gap in r²SCAN of a compound with moments on an open d shell can be several times too narrow."]}, "run_times": {"this_property": ["Our DFT code, r²SCAN single point with Bader charges (40 atoms, 80 k-points, spin-polarised): 2.0 min on 16 vCPUs (Intel Xeon)."]}}